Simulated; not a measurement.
{"property": "core-level binding energies and their shifts (XPS)", "surface": "Ru(0001), with a quarter layer of O in hcp hollows (2×2)", "species": "HfCl4 (hafnium tetrachloride), adsorbed whole. Its Hf is bonded to 1 O of the surface; 2 of its Cl are each bonded to 1 Ru of the surface; 1 of its Cl is bonded to 2 Ru of the surface.", "structure_from": "r²SCAN+rVV10 in our DFT code relaxed it, after a search with a learned potential. It's the lowest structure found in which the adsorbate stays whole, and its reactions, which may lead lower, weren't searched for. In that functional it lies at -2.81 eV from the clean slab and the free adsorbate.", "series": ["Core levels after adsorption of compounds of Hf on Ru(0001), with a quarter layer of O in hcp hollows (2×2), changing the ligands", "Core levels after adsorption of the compounds MCl4 on Ru(0001), with a quarter layer of O in hcp hollows (2×2), changing the central atom M", "Core levels after adsorption of HfCl4 on metals with adsorbed O, changing the metal, with its usual cover of O", "Core levels after adsorption of HfCl4 on the metals, nitrides and oxides that meet in selective deposition, changing the surface", "Core levels after adsorption of HfCl4 on Ru(0001), changing how the surface is ended"], "slab": "The slab was cut from the bulk crystal, with 4 atomic layers. The lowest 2 are held at the bulk's places. Here its cell has 64 Ru, 4 O, Hf and 4 Cl in all, on 1.01 nm², which makes 0.99 of the added species per nm².", "definition": "A binding energy is the energy that takes one electron out of that atom's core shell, with the other electrons relaxed and the nuclei held, as in the main line of an X-ray photoelectron spectrum (XPS). It counts from the Fermi level. For a shift from a gas, the clean face's work function is added. A shift is this line less the other, so that a positive one is a higher binding energy. Its initial-state part is the change in the depth of the shell's Kohn–Sham level without a hole, and its final-state part is the rest, which is negative where the hole is better screened. Satellites, multiplets and vibrations are left out.", "method": "Plane-wave PAW DFT in VASP 6.6.1, in r²SCAN, RPBE and PBEsol, all on that one structure, with a cutoff of 450 eV, real-space projectors, Gaussian smearing of 0.15 eV, a shifted 3×3 mesh, and the Coulomb kernel cut off across the vacuum. The PAW files are Ru, O, Hf_sv_GW and Cl_GW. Each energy is the difference of two self-consistent total energies, with and without the hole (ΔSCF). The hole is spherical and has no spin, and the rest of the core is frozen. The runs have no spin. The electron goes to the Fermi level. Our own classical correction, for a charge and its mirror image with the calculated dipole, takes out the repulsion of the hole's periodic images. Charges are Bader's, from critic2, and count the hole's own. They're only a rough guide to a shift, since a hole makes its atom's basin swell, and the border between two atoms of one element moves easily. So a species' gain of Bader electrons overstates what the hole draws from the slab, most of all where its atom is bonded to the surface. A bond here is a distance within about 0.4 Å of the sum of two covalent radii.", "scale": "The calculation gives only differences, so each functional is made to match one measured line of each element, which no shift depends on: Hf 4f7/2 at 14.2 eV from the Fermi level in hafnium (as given by the X-Ray Data Booklet); Cl 2p3/2 at 207.39 eV in HCl gas (as given by Beach, 1985); Ru 3d5/2 at 280 eV from the Fermi level in ruthenium (as given by the X-Ray Data Booklet); O 1s at 539.9 eV in H2O gas (as given by Ozaki et al., 2016).", "known_errors": "Our lab check was on faces of metals, clean and with atoms or small molecules. r²SCAN missed 19 measured shifts of the substrate's own top atoms by 0.07 eV on average, or 20% of their mean size (RPBE by 0.06 eV and PBEsol by 0.06 eV), and by 0.1 at most, and had the right sign in 15 of the 15 of 0.2 eV or more. It missed 34 binding energies by 0.20 eV on average, or 0.05% (RPBE by 0.26 eV and PBEsol by 0.27 eV), and by 0.7 at most. In a change of those from one species or surface to another it missed by 0.29 eV, or 23% of the changes' mean size. That met our own marks. It had no case like this one, with such a species on this sort of substrate, so these values' errors may be larger. A transition metal's own line in a compound is less sure: r²SCAN missed 6 measured shifts of Ti, Cr, Fe and Co between gases by 0.45 eV on average, or 18% (HSE06 by 0.30 eV). The scale of Hf is set in a metallic crystal, and carries over to other materials less well. On such scales r²SCAN's binding energies of gases were off from measurements by -0.1 to +0.1 eV for Sn, -1.2 to -0.3 eV for Ti, -1.1 to -0.3 eV for Cr, +0.3 to +0.4 eV for Fe and +0.2 to +0.9 eV for Co (at most 0.3%), and no other element was tested. A distance between such a line and another element's has that error too, and shifts between like compounds should be surer. On the molecules by which we chose the PAW files, r²SCAN's shifts differed on average from those of all-electron PySCF, whose whole core relaxes, by 0.04 eV for Hf (2%; 3 molecules; 0.25 eV in the final-state part alone), 0.09 eV for Cl (3%; 7 molecules; 0.03 eV in the final-state part alone), 0.34 eV for Ru (5%; 3 molecules; 0.07 eV in the final-state part alone) and 0.03 eV for O (2%; 8 molecules; 0.05 eV in the final-state part alone). In tests on Al, Cu or Ru, a line moved by 0.02 eV on average and 0.07 at most with the holes twice as far apart, at the same coverage (6 holes, in PBEsol); by 0.01 eV on average and 0.02 at most with a finer k-mesh (6 holes, in PBEsol); by 0.04 eV on average and 0.14 at most with a cutoff of 600 eV and exact projectors (6 holes, in r²SCAN). At the top of a tall species the holes' distance moved one by 0.11 eV. No thicker slab of a metal was tested. No shift of a surface species from a free molecule was checked against measurements, and such a one also has the error of the face's vacuum level. The lines are for this coverage, and include the field of the species in the other cells. In three PBEsol tests outside metals, a quarter of the coverage moved a line by 0.14 to 0.37 eV, or 14 to 27% of the species' change to the vacuum level. A line also depends on its structure: bonds 0.02 Å shorter moved one molecule's Hf 4f by 0.22 eV.", "substrate": {"about": "Its own lines are of a hole in a supercell of 96 atoms of the bulk crystal, at the slab's calculated lattice. The scales' crystals have lattices of their own, so even a pure metal's line can differ a little from the one that sets its scale.", "binding_energy_eV": {"Ru 3d5/2": {"r²SCAN": 279.99, "RPBE": 280.0, "PBEsol": 279.99}}, "clean_face's_work_function_eV": {"r²SCAN": 5.21, "RPBE": 5.02, "PBEsol": 5.3}, "work_function_with_the_species_in_r²SCAN_eV": 5.43}, "lines": [{"line": "Hf 4f7/2", "atom": "Hf1", "which_is": "Hf in HfCl4, bonded to 4 Cl, and to O of the surface", "atoms_like_it_with_itself": 1, "bond_lengths_ang": {"Cl": [2.33, 2.47, 2.52, 2.52], "surface O": [2.01]}, "height_over_the_clean_face's_outermost_heavy_atom_ang": 1.5, "binding_energy_eV": {"r²SCAN": 16.25, "RPBE": 16.04, "PBEsol": 15.92}, "shifts": [{"from": "free HfCl4's Hf bonded to 4 Cl", "eV": {"r²SCAN": -2.81, "RPBE": -2.85, "PBEsol": -2.67}, "initial-state_part_in_r²SCAN_eV": -0.04, "final-state_part_in_r²SCAN_eV": -2.77}], "in_r²SCAN": {"bader_charge_without_and_with_the_hole_e": [2.33, 2.15], "species'_gain_of_bader_electrons_with_the_hole": 0.98, "correction_for_the_hole's_images_already_included_eV": 0.0}}, {"line": "Cl 2p3/2", "atom": "Cl2", "which_is": "Cl in HfCl4, bonded to Hf, and to Ru of the surface", "atoms_like_it_with_itself": 2, "bond_lengths_ang": {"Hf": [2.52], "surface Ru": [2.49]}, "height_over_the_clean_face's_outermost_heavy_atom_ang": 1.3, "binding_energy_eV": {"r²SCAN": 198.58, "RPBE": 198.63, "PBEsol": 198.64}, "shifts": [{"from": "free HfCl4's Cl bonded to Hf", "eV": {"r²SCAN": -2.33, "RPBE": -2.38, "PBEsol": -2.19}, "initial-state_part_in_r²SCAN_eV": 0.19, "final-state_part_in_r²SCAN_eV": -2.52}], "in_r²SCAN": {"bader_charge_without_and_with_the_hole_e": [-0.59, -0.01], "species'_gain_of_bader_electrons_with_the_hole": 0.53, "correction_for_the_hole's_images_already_included_eV": -0.02}}, {"line": "Cl 2p3/2", "atom": "Cl3", "which_is": "Cl in HfCl4, bonded to Hf, and to 2 Ru of the surface", "atoms_like_it_with_itself": 1, "bond_lengths_ang": {"Hf": [2.47], "surface Ru": [2.76, 2.76]}, "height_over_the_clean_face's_outermost_heavy_atom_ang": 1.3, "binding_energy_eV": {"r²SCAN": 198.8, "RPBE": 198.81, "PBEsol": 198.83}, "shifts": [{"from": "free HfCl4's Cl bonded to Hf", "eV": {"r²SCAN": -2.12, "RPBE": -2.2, "PBEsol": -2.0}, "initial-state_part_in_r²SCAN_eV": 0.62, "final-state_part_in_r²SCAN_eV": -2.74}], "in_r²SCAN": {"bader_charge_without_and_with_the_hole_e": [-0.58, -0.02], "species'_gain_of_bader_electrons_with_the_hole": 0.55, "correction_for_the_hole's_images_already_included_eV": -0.02}}, {"line": "Cl 2p3/2", "atom": "Cl4", "which_is": "Cl in HfCl4, bonded to Hf", "atoms_like_it_with_itself": 1, "bond_lengths_ang": {"Hf": [2.33]}, "height_over_the_clean_face's_outermost_heavy_atom_ang": 3.6, "binding_energy_eV": {"r²SCAN": 198.67, "RPBE": 198.73, "PBEsol": 198.7}, "shifts": [{"from": "free HfCl4's Cl bonded to Hf", "eV": {"r²SCAN": -2.24, "RPBE": -2.27, "PBEsol": -2.13}, "initial-state_part_in_r²SCAN_eV": -0.39, "final-state_part_in_r²SCAN_eV": -1.85}], "in_r²SCAN": {"bader_charge_without_and_with_the_hole_e": [-0.59, 0.05], "species'_gain_of_bader_electrons_with_the_hole": 0.66, "correction_for_the_hole's_images_already_included_eV": -0.21}}, {"line": "Ru 3d5/2", "atom": "Ru5", "which_is": "surface Ru bonded to O and 9 Ru, and to Cl of the species", "atoms_like_it_with_itself": 2, "bond_lengths_ang": {"O": [2.01], "Ru": "2.57 to 2.86", "species Cl": [2.76]}, "height_over_the_clean_face's_outermost_heavy_atom_ang": -1.1, "binding_energy_eV": {"r²SCAN": 280.06, "RPBE": 280.04, "PBEsol": 280.06}, "shifts": [{"from": "the substrate's own line", "eV": {"r²SCAN": 0.06, "RPBE": 0.05, "PBEsol": 0.07}, "initial-state_part_in_r²SCAN_eV": 0.17, "final-state_part_in_r²SCAN_eV": -0.11}], "in_r²SCAN": {"bader_charge_without_and_with_the_hole_e": [0.31, -0.01], "correction_for_the_hole's_images_already_included_eV": 0.0}}, {"line": "O 1s", "atom": "O6", "which_is": "surface O bonded to 3 Ru, and to Hf of the species", "atoms_like_it_with_itself": 1, "bond_lengths_ang": {"Ru": [2.13, 2.13, 2.14], "species Hf": [2.01]}, "height_over_the_clean_face's_outermost_heavy_atom_ang": 0.2, "binding_energy_eV": {"r²SCAN": 530.77, "RPBE": 530.82, "PBEsol": 531.06}, "in_r²SCAN": {"bader_charge_without_and_with_the_hole_e": [-1.07, -0.74], "correction_for_the_hole's_images_already_included_eV": 0.0}}, {"line": "Ru 3d5/2", "atom": "Ru7", "which_is": "surface Ru bonded to 9 Ru, and to Cl of the species", "atoms_like_it_with_itself": 2, "bond_lengths_ang": {"Ru": "2.59 to 2.73", "species Cl": [2.49]}, "height_over_the_clean_face's_outermost_heavy_atom_ang": -1.2, "binding_energy_eV": {"r²SCAN": 279.68, "RPBE": 279.71, "PBEsol": 279.74}, "shifts": [{"from": "the substrate's own line", "eV": {"r²SCAN": -0.31, "RPBE": -0.28, "PBEsol": -0.25}, "initial-state_part_in_r²SCAN_eV": -0.27, "final-state_part_in_r²SCAN_eV": -0.04}], "in_r²SCAN": {"bader_charge_without_and_with_the_hole_e": [0.11, -0.19], "correction_for_the_hole's_images_already_included_eV": 0.0}}], "agreement_of_the_functionals": {"shifts_whose_sign_they_agree_on": 5, "shifts_whose_sign_they_disagree_on": 0, "other_shifts_within_0.1_eV_of_zero_in_one_or_more": 1, "their_mean_span": "0.13 eV, or 8% of the shifts' mean size"}, "clean_face's_top_atoms'_binding_energies_in_r²SCAN_eV": ["O bonded to 3 Ru, 0.0 Å deep: 530.12", "Ru bonded to O and 9 Ru, 1.1 Å deep: 280.10", "Ru bonded to 9 Ru, 1.2 Å deep: 279.49", "Ru bonded to 12 Ru, 3.2 Å deep: 280.20"], "structure": {"about": "In Å, with z along the outward normal. The atoms with lines are numbered, and the rest of the species and the slab's nearest atoms follow.", "cell_ang": [[10.788, 0.0, 0.0], [-5.394, 9.343, 0.0], [0.0, 0.0, 22.0]], "atoms": ["Hf1 0.00 0.00 0.00", "Cl2 2.51 -0.02 -0.18", "Cl3 0.00 2.46 -0.16", "Cl4 0.00 -0.84 2.17", "Ru5 1.28 2.31 -2.60", "O6 0.00 -1.56 -1.27", "Ru7 -2.67 -0.02 -2.66", "Cl -2.51 -0.01 -0.18", "O 2.76 3.14 -1.52", "Ru 1.41 -2.39 -2.64", "Ru -1.40 -2.38 -2.64", "Ru 0.00 0.00 -2.74", "Ru 2.67 -0.02 -2.66", "Ru -1.28 2.30 -2.60", "Ru 0.00 3.08 -4.70", "Ru -1.34 0.79 -4.73", "Ru -2.70 -1.59 -4.71", "Ru -4.06 0.77 -4.70", "Ru 1.34 0.79 -4.73", "Ru 2.69 3.10 -4.74", "Ru -3.96 -2.39 -2.62", "Ru 0.00 4.69 -2.70", "Ru -5.40 0.08 -2.62", "Ru -4.14 2.29 -2.63", "Ru 2.71 4.77 -2.63", "Ru 4.15 2.28 -2.63", "O -2.75 3.14 -1.52", "O -5.39 -1.58 -1.50", "Ru 0.00 -4.67 -2.72", "Ru 0.00 -1.58 -4.79"]}, "run_times": ["the ground state of a slab in VASP, in PBEsol and then RPBE and then r²SCAN (73 atoms): 1,889 s on 16 vCPUs (AMD EPYC).", "a core hole of a slab in VASP, in PBEsol and then RPBE and then r²SCAN, 7 runs (73 atoms): 1,404 to 3,919 s each on 16 vCPUs (AMD EPYC, Intel Xeon)."]}